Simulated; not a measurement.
{"fragment": "MoO2Br2", "formula": "MoO2Br2", "face": "Mo₅Si₃(110)", "about": "Part of a network of reactions for the thermal atomic layer deposition of Mo5Si3 on itself. The slab was cut from the crystal at rev-vdW-DF2's lattice (a = 9.661, c = 4.905 Å), and is 6.8 Å thick, with its lowest 39% of atoms held and Si outermost. In rev-vdW-DF2 it had the lowest surface energy of 18 endings of 3 low-index faces that aren't polar, each in its smallest cell, at chemical potentials midway between those of the film's equilibria with its two neighbouring solids. In rev-vdW-DF2's tests of this slab with Cl, CO and an adatom, a finer k-mesh than the energies' moved an energy of adsorption by up to 0.01 eV (0.7%), a wider cell (where the site was the same) by 0.010 eV (0.5%), and more held layers by 0.11 eV (5.8%), where the percentages are of those energies' mean size.", "method": "Plane-wave PAW DFT. rev-vdW-DF2 made the structures and vibrations, from starts that learned potentials proposed, and r²SCAN+rVV10, optB88-vdW and RPBE are single points on those structures. optB88-vdW is close kin to rev-vdW-DF2, so their agreement shows little, and RPBE has no dispersion, so it binds large fragments too weakly. A star marks what is adsorbed. Each fragment is alone in its cell on a clean face, where a film that grows is crowded and rough. Energies are electronic, with no zero-point energy unless they say so. The slab is Mo30Si24, with its lowest 21 atoms held, in a cell of 1.01 nm² by 22.5 Å, with a dipole correction. Its k-mesh is 2×2 shifted for structures and 3×3 for energies, which are extrapolated from a Gaussian smearing of 0.2 eV. Each energy had a search for lower electronic states. rev-vdW-DF2's also tested for a magnet, and the other methods have spin only where it found one. Free molecules and solids were relaxed in rev-vdW-DF2 too, in cells and meshes of their own, and each method has one cutoff for them and the slab. Atoms count as bonded within 1.22 times the sum of their covalent radii plus 0.1 Å, and hollows of different stacking aren't told apart. Wavenumbers are with the slab held still, so by the reduced mass the stretch of a bond to one of its atoms is too low, by up to about half where that atom is much the lighter.", "search": "The learned potential PET-MAD relaxed 112 starts, which were made by bringing the free molecule down onto the face, and as that could put its centre on the slab, 72 more that were docked. It then tried 96 changes to the lowest. Another learned potential relaxed 144 more starts. DFT relaxed 2 of the proposed structures.", "known_errors": ["Against 9 binding energies of H, O and small molecules on Ru, Rh and Ir, derived from measurements, the mean absolute error was 0.33 eV (29% of the mean size) in rev-vdW-DF2, 0.49 (43%) in r²SCAN+rVV10, 0.33 (29%) in optB88-vdW and 0.29 (25%) in RPBE. In rev-vdW-DF2, all of them were too strong. RPBE's error is mostly that of NH₃ and two alkanes, which it binds too weakly or not at all. In rev-vdW-DF2, 7 differences between them of over 0.2 eV (0.61 on average) were 25% off, and 100% had the right sign. So rev-vdW-DF2 missed our pass mark (0.2 eV and 25%, with differences under 50% off and 85% right in sign). Trends between faces are barely tested. No measured case had a halogen, a precursor or a large ligand, or was on Mo or a compound.", "In all 26 whole reactions that were checked against tabulated enthalpies (of metal halides, carbonyls and RuO₄), all four methods put the way from the gaseous precursor to the film too far uphill, by a mean 1.6 to 1.9 eV a molecule (47% to 57% of the mean size). Their spread doesn't show this error, and how it's shared among the steps is unknown.", "A random 75 early fragments were searched again, about three times as hard and from another seed. In rev-vdW-DF2 that found a state over 0.1 eV lower (3% of a mean formation energy) in 6 of them, by at most 0.8 eV. The larger ones among them had had about 50 to 65 starts on PET-MAD, where later ones have 112."], "first_starts_that_became_something_else_on_PET-MAD": {"MoO2Br* + Br*": 57, "MoO2* + 2 Br*": 8}, "adsorption_energy_eV": {"reaction": "MoO2Br2(g) → MoO2Br2*", "rev-vdW-DF2": -2.96, "r²SCAN+rVV10": -3.33, "optB88-vdW": -2.85, "RPBE": -0.96, "range": "2.37 eV, 94% of their mean size (0.48 eV without RPBE)", "signs": "agree"}, "formation_energy_eV": {"reaction": "Mo(solid) + 2 HBr(g) + 2 H2O(g) → MoO2Br2* + 3 H2(g)", "rev-vdW-DF2": -3.59, "r²SCAN+rVV10": -3.8, "optB88-vdW": -3.82, "RPBE": -1.83, "range": "1.99 eV, 61% of their mean size (0.23 eV without RPBE)", "signs": "agree"}, "desorption": {"about": "Whole, by detailed balance with an ideal gas, assuming that every collision sticks with no barrier, on 15 sites a nm². It may react sooner. The adsorbate's atoms vibrate harmonically on a rigid slab, with imaginary modes and those under 50 cm⁻¹ raised to that, which understates the entropy of what is loosely bound.", "°C": [200, 300, 400], "rev-vdW-DF2_zero_point_change_on_adsorbing_eV": 0.03, "free_energy_of_adsorption_at_10_Pa_eV": {"rev-vdW-DF2": [-1.43, -1.12, -0.82], "r²SCAN+rVV10": [-1.81, -1.5, -1.2], "optB88-vdW": [-1.32, -1.01, -0.71], "RPBE": [0.57, 0.87, 1.18]}, "log10_rate_constant_per_s": {"rev-vdW-DF2": [-11.6, -6.2, -2.5], "r²SCAN+rVV10": [-15.6, -9.6, -5.4], "optB88-vdW": [-10.4, -5.3, -1.7], "RPBE": [9.7, 11.3, 12.4], "range": [25.3, 20.9, 17.8], "range_without_RPBE": [5.2, 4.3, 3.7]}}, "in_rev-vdW-DF2": {"bonded": "Mo to 3 Mo and 3 Si; Br to 2 Mo (×2); O to 1 Si (×2)", "bonds_to_the_slab_Å": {"Mo1–Si(s)": [2.5, 2.62, 2.62], "Mo1–Mo(s)": [2.89, 3.15, 3.15], "Br2–Mo(s)": [2.67, 2.73], "Br3–Mo(s)": [2.67, 2.73], "O4–Si(s)": [1.66], "O5–Si(s)": [1.66]}, "own_bonds_Å": {"Mo1–Br2": 2.67, "Mo1–Br3": 2.67, "Mo1–O4": 2.0, "Mo1–O5": 2.0}, "bader_charge_e": -2.43, "bader_charges_e": {"Mo1": 1.08, "Br2": -0.44, "Br3": -0.44, "O4": -1.32, "O5": -1.32}, "work_function_eV": {"clean": 4.92, "with_it": 4.98}, "d_band_centre_of_the_bonded_atoms_when_clean_eV": -0.34, "largest_move_of_a_slab_atom_Å": 0.3, "wavenumbers_cm-1": "74 92 106 117 141 142 163 182 209 227 323 416 482 650 658", "poses_and_their_eV_above_it_on_the_structures_mesh": [["Mo to 3 Mo and 3 Si; Br to 2 Mo (×2); O to 1 Si (×2)", 0.0], ["Mo to 3 Mo and 3 Si; Br to 2 Mo; Br to 1 Mo; O to 1 Si; O to 1 Mo and 1 Si", 0.29]], "structure_Å": "Mo1 0.00 0.00 0.87; Br2 -0.54 2.57 1.36; Br3 2.61 -0.35 1.36; O4 -1.87 -0.13 1.56; O5 0.00 -1.88 1.56; Mo(s) -0.61 -0.66 -1.88; Si(s) 1.09 1.17 -1.05; Mo(s) -1.70 1.93 -0.95; Mo(s) 2.05 -1.55 -0.95; Si(s) -2.41 -0.71 0.10; Si(s) -0.53 -2.45 0.10; Mo(s) 0.18 3.80 -0.96; Mo(s) 3.78 0.46 -0.96"}, "run_times": ["a search for a fragment's poses with the learned potential PET-MAD (59 atoms): 894 s on 16 vCPUs (AMD EPYC).", "relaxations with a learned potential, and not DFT (59 atoms): 39 s on one shared H100.", "rev-vdW-DF2 relaxation of a slab, 3 runs (54 to 59 atoms): 20 to 93 s each on 16 vCPUs (AMD EPYC).", "rev-vdW-DF2 single point on a slab, with a search for lower electronic states, 3 runs (54 to 59 atoms): 14 to 406 s each on 16 vCPUs (AMD EPYC, Intel Xeon).", "r²SCAN+rVV10 single point on a slab, with a search for lower electronic states, 2 runs (54 to 59 atoms): 105 to 178 s each on 16 vCPUs (AMD EPYC, Intel Xeon).", "optB88-vdW single point on a slab, with a search for lower electronic states, 2 runs (54 to 59 atoms): 19 to 41 s each on 16 vCPUs (AMD EPYC, Intel Xeon).", "RPBE single point on a slab, with a search for lower electronic states, 2 runs (54 to 59 atoms): 16 to 98 s each on 16 vCPUs (AMD EPYC, Intel Xeon).", "rev-vdW-DF2 force constants of an adsorbate by finite differences in the DFT code (59 atoms): 406 s on 16 vCPUs (AMD EPYC)."]}